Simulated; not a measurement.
{"formula": "In4GeSb2Te", "space_group": "I-42m", "property": "band gap", "method": {"name": "HSE06, without phonons or spin–orbit coupling, but for the values that name the coupling", "program": "dft"}, "notes": ["The change that spin–orbit coupling makes to the gap is from HSE06 made self-consistent with it.", "The gap with the coupling is the one to compare with measurement.", "In our tests on 16 gaps under 4 eV, HSE06 with the coupling was 0.2 eV narrower than measured on average, and it can be 1 eV narrower in an ionic crystal."], "caution": "Some of these results are doubtful; see the notes after them.", "structure": {"cell": {"a": 6.443, "c": 12.898}, "sites": [["In", "8i", 0.2283, 0.2283, 0.1226], ["Ge", "2a", 0, 0, 0], ["Sb", "4d", 0, 0.5, 0.25], ["Te", "2b", 0, 0, 0.5]], "relaxed_in": "r²SCAN+rVV10", "starting_structure": "a calculated one from the Materials Project"}, "values": {"band_gap_eV": 0.39, "gap_type": "direct", "valence_top_at": "Γ", "conduction_bottom_at": "Γ", "least_direct_gap_eV": 0.39, "band_gap_with_spin_orbit_eV": 0.16, "least_direct_gap_with_spin_orbit_eV": 0.16}, "ground_state": {"method": "r²SCAN+rVV10", "program": "dft", "energy_above_hull_meV_per_atom": 6, "band_gap_eV": 0.14, "band_gap_with_spin_orbit_eV": 0.0, "magnetic_order": "none"}, "notes_on_the_results": {"notes": ["In so narrow a gap the coupling may have inverted the bands, which this calculation doesn't check."], "on_the_method": {"known_error": "In our tests on 27 semiconductors to which it gave under 1 eV, HSE06 missed the measured gap by 0.2 eV on average."}}, "run_times": {"this_property": ["HSE06 single point with band energies, 5 runs (8 atoms): from 60 s (32 k-points, bands at 1 k-point) to 2.1 min (75 k-points, bands at 3 k-points) on 16 vCPUs, summing to 7.4 min.", "HSE06+SOC single point (8 atoms, 75 k-points): 7.9 min on 16 vCPUs (AMD EPYC).", "HSE06+SOC single point with band energies, 2 runs (8 atoms, 75 k-points, bands at 3 k-points): 5.3 min each on 32 vCPUs (AMD EPYC).", "Together these used 9.7 vCPU-hours."]}}